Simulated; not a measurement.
{"formula": "AuScSnS3", "space_group": "Cmcm", "property": "spin–orbit splittings at the band edges", "method": {"name": "r²SCAN with spin–orbit coupling", "program": "dft", "known_error": "In our tests on 11 semiconductors with no atom heavier than tellurium, r²SCAN's split-off energies were typically 5% under the measured ones (in Carrier and Wei, arXiv:cond-mat/0403409), while its gaps are usually too narrow, and its spin splittings have had only one test against measurement (Sakano et al., arXiv:1205.3005)."}, "notes": ["The bands, and so the gap, were made self-consistent with spin–orbit coupling, with no atom moved.", "The crystal has an inversion, which with time reversal keeps every level twofold, so no band's spins are split.", "Coordinates of k are in the reciprocal axes of the conventional cell."], "values": {"r²SCAN_gap_without_the_coupling_eV": 0.67, "r²SCAN_gap_with_the_coupling_eV": 0.62, "valence_top_at": "Γ", "conduction_bottom_at": "near k = (0.5, 0.5, 0.46)", "valence_spin_splitting_meV": 0, "valence_spin_splitting_coefficient_α_eV_Å": 0, "conduction_spin_splitting_meV": 0, "conduction_spin_splitting_coefficient_α_eV_Å": 0}, "structure": {"cell": {"a": 3.824, "b": 14.033, "c": 10.025}, "sites": [["Au", "4c", 0, 0.3421, 0.25], ["Sc", "4a", 0, 0, 0], ["Sn", "4c", 0, 0.6839, 0.25], ["S", "4c", 0, 0.0511, 0.25], ["S", "8f", 0, 0.3751, 0.0216]], "relaxed_in": "r²SCAN", "starting_structure": "a calculated one from the Open Quantum Materials Database"}, "ground_state": {"method": "r²SCAN", "program": "dft", "energy_above_hull_meV_per_atom": 39, "magnetic_order": "none"}, "notes_on_the_results": {"notes": ["Without the coupling, neither edge is a threefold level that lies clear of the other bands, so no split-off energy is given.", "The remaining notes are on the crystal's structure and ground state.", "The crystal's relaxation began in space group Pnma with 24 atoms in the primitive cell, and ended within 0.03 Å of the higher symmetry of space group Cmcm.", "At its size, the gap in r²SCAN is typically 20 to 40% too narrow, by our tests, and can be under half the real one."]}, "run_times": {"this_property": ["r²SCAN+SOC single point with band energies (12 atoms, 81 k-points, with a search for the band edges over many further k-points): 15 s on 16 vCPUs (AMD EPYC)."]}}